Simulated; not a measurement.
{"formula": "Ba2CdPuO6", "space_group": "P2_1/c", "property": "refractive index and optical absorption", "method": {"name": "r²SCAN by independent particles, moved to HSE06's gap, without excitons, local fields, phonons or spin–orbit coupling", "program": "dft", "known_error": "We have no test on magnets, and in our tests on 54 other crystals with direct gaps over 1.2 eV, it missed the refractive index measured below the gap by 3% on average."}, "notes": ["Spin–orbit coupling, which is left out, splits a partly filled f shell, and may change the gap and this spectrum markedly.", "The onsets share the error of HSE06's gap. We have no test on such magnets, and in our tests on four magnetic dioxides of actinides HSE06 missed the measured gap by 0.3 eV on average.", "The remaining notes are on the crystal's structure and ground state.", "A partly filled 5f shell has several states in r²SCAN, and a calculation can end in one that is up to 0.1 eV per atom above the lowest, with another gap and another ranking of the magnetic orders.", "r²SCAN puts the filled 5f levels of plutonium too high and the empty ones too low, so the real gap may be much wider than r²SCAN's, as it was by 1.5 to 2 eV in our tests of three dioxides.", "r²SCAN can choose the wrong magnetic order, or give one to a crystal that really has none."], "caution": "Some of these results are doubtful; see the notes after them.", "values": {"refractive_index_at_long_wavelengths": 2.1, "electronic_permittivity": 4.42, "refractive_index_at_589_nm": 2.17, "refractive_index_at_589_nm_by_polarisation": {"perpendicular to the bc plane": 2.15, "along b": 2.17, "along c": 2.19}, "birefringence_at_long_wavelengths": 0.025, "birefringence_at_589_nm": 0.034, "abbe_number": null, "onset_of_direct_absorption_at_1_per_μm_eV": 2.83, "onset_above_band_gap_eV": 0.08, "onset_of_direct_absorption_at_10_per_μm_eV": 4.21, "direct_absorption_at_589_nm_per_μm": 0, "efficiency_of_an_ideal_solar_cell_0.5_μm_thick_by_direct_absorption_percent": 2.5}, "structure": {"cell": {"a": 6.116, "b": 6.041, "c": 10.481, "beta": 125.26}, "sites": [["Ba", "4e", 0.2521, 0.0118, 0.7497], ["Cd", "2a", 0, 0, 0], ["Pu", "2d", 0.5, 0, 0.5], ["O", "4e", 0.2019, 0.0065, 0.2635], ["O", "4e", 0.2781, 0.721, 0.0311], ["O", "4e", 0.3123, 0.2453, 0.0329]], "relaxed_in": "r²SCAN", "starting_structure": "a calculated one from the Alexandria database"}, "ground_state": {"method": "r²SCAN", "program": "dft", "energy_above_hull_meV_per_atom": 0, "magnetic_order": "antiferromagnetic"}, "notes_on_the_results": {"notes": ["Every transition is moved up by 1.82 eV, which makes the least direct gap 2.74 eV, as in HSE06. That is also its band gap.", "The transition across r²SCAN's least direct gap is forbidden or nearly so: its Kane energy 2|p|²/m is under 0.01 eV. No transition at that point up to 3.0 eV higher has a mean Kane energy of 1 eV.", "Some polarisation reaches 1 per μm at 2.80 eV, but from 2.90 to 3.35 eV none does, and only at 3.87 eV do they all. The first polarisation lies at 44° from c and the last at 15° from a, 65° apart. In between, the strongest absorption falls back to 0.00 per μm, at 3.00 eV.", "Up to 10 eV, the mean ε₂, smoothed by 0.1 eV, has peaks of 3.2 at 5.2 eV and 5.1 at 6.5 eV.", "The mean index rises by 0.0557 from 656 to 486 nm, for an Abbe number of 21.0, which doesn't count, since the crystal absorbs at or near those wavelengths.", "Sunlight (AM1.5G) offers 3.6 mA/cm² above the band gap of 2.74 eV, of which a film 500 nm thick on a mirror, with no reflection at its front, absorbs 1.1. With only the radiative loss of a perfect absorber with that gap, a film's efficiency would be 2.5%. That is as uncertain as the absorption near the edge.", "The shift exceeds the gap that it corrects, so the strength of the absorption near the edge is uncertain. Where that absorption is strong, the index is uncertain too, even at long wavelengths. In a magnet one shift for all transitions is crude, and those within an ion's own shell, which colour many such crystals, are missing. With Pu, spin–orbit coupling could lower the edge by anything from almost nothing to about 1.2 eV, and no value from this spectrum is corrected for that. If p, d or f levels of Pu form a band edge, spin–orbit coupling mixes them, which can brighten a weak or forbidden transition, though not one that parity forbids, and can shrink the spread between polarisations. r²SCAN misplaces the f levels of Pu, so the transitions from or to them are unreliable.", "A weaker band lies below the main absorption, and the onset at 1 per μm may be either's.", "The remaining notes are on the crystal's structure and ground state.", "The ground state's moments on plutonium are the spins alone, without the orbital moments that spin–orbit coupling brings. The real moments on plutonium, and their order, may be quite different, or they may vanish.", "The ground state's band edges weren't searched for again with spin–orbit coupling, so its gap with that may be too wide.", "Spin–orbit coupling takes the ground state's largest spin moment from 2.05 to 0.05 μB."]}, "run_times": {"this_property": ["HSE06 single point with band energies, 2 runs (40 atoms, 18 k-points, bands at 6 k-points, spin-polarised): 26 to 54 min each on 32 vCPUs (Intel Xeon).", "PBEsol+U single point, 2 runs (40 atoms, 4 k-points, spin-polarised): 62 to 86 s each on 4 vCPUs (Intel Xeon).", "PBEsol+U search for the lowest filling of the orbitals (40 atoms, 4 k-points, spin-polarised, light settings): 4.0 min on 4 vCPUs (Intel Xeon).", "r²SCAN single point with independent-particle optics, 2 runs (40 atoms, 54 k-points, spin-polarised): 9.4 min (1 k-point for the optics, 141 empty bands) and 4.1 h (218 empty bands, k·p interpolation between the k-points) on 16 vCPUs (Intel Xeon).", "Together these used 111 vCPU-hours."]}}